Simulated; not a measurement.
{"formula": "BeCr2O4", "space_group": "Pnma", "property": "electric field gradients and quadrupole couplings", "method": {"name": "r²SCAN+U (U = 1 eV on Cr)", "program": "dft", "known_error": "In our tests on 74 crystals, none a known magnet or with a U, 83 quadrupole couplings lay typically 10% from the measured ones, but small ones can be far off, and in four salts with nearly degenerate d orbitals Fe's Mössbauer splittings were mostly 1.6 to 3 times too large."}, "notes": ["The gradients are for atoms at rest. Vzz is the tensor's principal value of largest size. A coupling is the size of eQVzz/h, for the isotope's tabulated quadrupole moment Q (Stone, IAEA, INDC(NDS)-0833, 2021). A site's number counts its element's sites in the structure's order.", "The remaining notes are on the crystal's structure and ground state.", "In our tests on oxides, the gap in r²SCAN with a U missed measured ones by 0.5 eV on average, and was about as often too wide as too narrow.", "r²SCAN+U can choose the wrong magnetic order, or give one to a crystal that really has none."], "caution": "Some of these results are doubtful; see the notes after them.", "values": {"sites": {"Be": {"Vzz_1e21_V_per_m2": -0.186, "asymmetry": 0.6, "isotope": "9Be", "quadrupole_coupling_size_MHz": 0.239, "highest_NQR_line_MHz": 0.126}, "Cr1": {"Vzz_1e21_V_per_m2": 1.36, "asymmetry": 0.63, "isotope": "53Cr", "quadrupole_coupling_size_MHz": 4.93, "highest_NQR_line_MHz": 2.62}, "Cr2": {"Vzz_1e21_V_per_m2": -1.15, "asymmetry": 0.48, "isotope": "53Cr", "quadrupole_coupling_size_MHz": 4.18, "highest_NQR_line_MHz": 2.17}, "O1": {"Vzz_1e21_V_per_m2": -0.88, "asymmetry": 0.86, "Vzz_axis": "along b", "isotope": "17O", "quadrupole_coupling_size_MHz": 0.543, "highest_NQR_line_MHz": 0.147}, "O2": {"Vzz_1e21_V_per_m2": 3.08, "asymmetry": 0.59, "Vzz_axis": "at 70° to its shortest bond (to Be)", "isotope": "17O", "quadrupole_coupling_size_MHz": 1.9, "highest_NQR_line_MHz": 0.539}, "O3": {"Vzz_1e21_V_per_m2": -3.12, "asymmetry": 0.85, "isotope": "17O", "quadrupole_coupling_size_MHz": 1.93, "highest_NQR_line_MHz": 0.524}}}, "structure": {"cell": {"a": 9.821, "b": 5.668, "c": 4.559}, "sites": [["Be", "4c", 0.0927, 0.25, 0.4303], ["Cr", "4a", 0, 0, 0], ["Cr", "4c", 0.2689, 0.25, 0.9968], ["O", "4c", 0.0928, 0.25, 0.7751], ["O", "4c", 0.4392, 0.25, 0.2278], ["O", "8d", 0.1631, 0.0231, 0.2593]], "relaxed_in": "r²SCAN+U (U = 1 eV on Cr)", "starting_structure": "a calculated one from the Materials Project"}, "ground_state": {"method": "r²SCAN+U", "program": "dft", "energy_above_hull_meV_per_atom": 0, "magnetic_order": "antiferromagnetic"}, "notes_on_the_results": {"notes": ["By Löwdin's projections, O1's p orbital along the axis of Vzz holds 1.69 electrons, and the two across it 1.68 each on average; O2's p orbital along the axis of Vzz holds 1.64 electrons, and the two across it 1.70 each on average; O3's p orbital along the axis of Vzz holds 1.73 electrons, and the two across it 1.66 each on average. These counts move charge from anions to cations, so they compare only between sites with like neighbours, and to about 0.03 electron. In our tests an imbalance of under 0.2 electron followed the gradient poorly.", "The gradients are those of the magnetic state, whose order, uneven filling of the orbitals or slight distortion can give a site a gradient or an asymmetry that the structure's symmetry forbids. Where it makes a site's atoms differ, the largest is given. Vzz runs from −3.12 to −2.91 at O3. An NQR line leaves out the hyperfine field of that order, which would split it.", "Where the asymmetry is near 1, Vzz's sign and axis say little."]}, "run_times": {"this_property": ["r²SCAN+U single point with electric field gradients (28 atoms, 150 k-points, spin-polarised): 48 s on 16 vCPUs (AMD EPYC).", "r²SCAN+U single point (28 atoms, 150 k-points, spin-polarised): 79 s on 16 vCPUs (AMD EPYC).", "Together these used 34 vCPU-minutes."]}}